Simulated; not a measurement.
{"formula": "Sc2CoPt", "space_group": "P4/mmm", "property": "plasma frequency and Fermi velocity", "method": {"name": "r²SCAN", "program": "The DFT code and BoltzTraP2 26.3.1", "known_error": "In our tests on 28 metals, its plasma frequencies missed the measured ones by 13% in the median and were mostly too high, most of all in the magnets Fe and FeSn, at 1.7 and 2.6 times the measured."}, "notes": ["BoltzTraP2 interpolated the bands from 288 irreducible k-points. The sums over the Fermi surface are at 300 K, without spin–orbit coupling. The plasma frequency is Drude's, unscreened. All electrons are taken to have one mean free path λ, which isn't calculated. Correlations that make electrons heavier are left out.", "These are the figures of the magnetic order that is given, and can change much with that order.", "The remaining notes are on the crystal's structure and ground state.", "r²SCAN puts the magnetic metals Cr, Fe and Co too low in energy beside many of their compounds, so one that has been made can seem unstable, most of all where that element is among its competing phases.", "r²SCAN can give a metal moments that are too large, or that the real one lacks, and can choose the wrong order."], "values": {"plasma_frequency_eV": 5.54, "rms_fermi_velocity_1e5_m_per_s": 7.18, "resistivity_times_mean_free_path_1e-16_ohm_m2": 12.1, "lowest_plasma_frequency_eV": 4.75, "highest_plasma_frequency_eV": 5.9, "resistivity_times_mean_free_path_along_best_axis_1e-16_ohm_m2": 10.8, "resistivity_times_mean_free_path_along_worst_axis_1e-16_ohm_m2": 15.8, "spin_polarisation_of_current_percent": 33}, "structure": {"cell": {"a": 3.235, "c": 6.373}, "sites": [["Sc", "2g", 0, 0, 0.2401], ["Co", "1c", 0.5, 0.5, 0], ["Pt", "1d", 0.5, 0.5, 0.5]], "relaxed_in": "r²SCAN", "starting_structure": "a calculated one from the Alexandria database"}, "ground_state": {"method": "r²SCAN", "program": "dft", "energy_above_hull_meV_per_atom": 9, "magnetic_order": "ferromagnetic"}, "notes_on_the_results": {"notes": ["The plasma frequency is 5.90 eV in the ab plane and 4.75 along c, with a root mean square of 5.54.", "The resistivity times λ is 10.8 × 10⁻¹⁶ Ω m² in the ab plane and 15.8 along c, with a harmonic mean of 12.1.", "The mean plasma frequency is 4.52 eV for the majority spin and 3.21 eV for the minority spin, which add in squares. In these sums the two spins have 0.28 and 0.10 states per eV and atom, with root-mean-square velocities of 6.88 and 7.91 × 10⁵ m/s. With one relaxation time, the current's spin polarisation is 33%, in favour of the majority spin.", "The remaining notes are on the crystal's structure and ground state.", "The crystal lies 9 meV per atom above another structure of this formula, one from the Materials Project in space group Fm-3m."]}, "run_times": {"this_property": ["r²SCAN single point with band energies, 3 runs (4 atoms, 3,150 k-points, spin-polarised): from 12 s (bands at 108 k-points) to 13 s (bands at 288 k-points) on 16 vCPUs (AMD EPYC), summing to 37 s.", "BoltzTraP2, band interpolation and Boltzmann transport, 2 runs (4 atoms): 12 s (7 bands, 108 irreducible k-points) and 19 s (8 bands, 288 irreducible k-points) on 4 vCPUs (AMD EPYC).", "Together these used 12 vCPU-minutes."]}}